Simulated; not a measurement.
{"formula": "Ba2PaZrO6", "space_group": "P4/mmm", "property": "relaxed structure and formation energy", "method": {"name": "r²SCAN", "program": "dft", "known_error": "On compounds of Pa to Cm in our tests, with or without rVV10, it missed over 50 measured formation enthalpies by 0.07 to 0.08 eV per atom and 147 volumes by 2.2% on average. Its competing phases and elements may have used any of our builds. Put on one zero, their energies agreed within 0.13 meV per atom in nine of ten, but about one magnetic run in fifty ended in another state."}, "notes": ["A learned potential took the relaxation's first steps, and DFT finished it. No distortion of lower symmetry was looked for, except any that an order of spins or orbitals brings, so the crystal may be unstable against one.", "The values with spin–orbit coupling rest on a further run, with no atom moved and the spins started along c. All the others leave it out. With Pa to Cm we haven't tested the coupling's effect on the formation energy against measurement, and it can differ much between functionals and between programs.", "The hull is built from a list of measured and predicted phases of these elements, in the same method. Most of those were relaxed by a learned potential and then loosely by DFT, which in a few left the potential's cell as it was.", "In our tests the cohesive energies of 22 transition metals missed by 0.4 eV per atom on average, and a compound carries its elements' errors in proportion.", "In our tests the cohesive energies of Th to Cm missed by up to 1 eV per atom.", "The states at the Fermi level are averaged over about 0.1 eV.", "A label such as O1 counts that element's sites, in the structure's order.", "Our list of phases has no other structure of this formula, so none was compared.", "Few compounds of Pa have been made, so a missing competing phase is likelier than usual.", "A partly filled 5f shell has several states in r²SCAN, and a calculation can end in one that is up to 0.1 eV per atom above the lowest, with another gap and another ranking of the magnetic orders.", "The moments on protactinium are the spins alone, without the orbital moment, which opposes the spin and is usually as large or larger. The real moments on protactinium, and their order, may be quite different, or they may vanish.", "Protactinium has no stable isotope, so this crystal is radioactive.", "r²SCAN can give a metal moments that are too large, or that the real one lacks, and can choose the wrong order."], "caution": "Some of these results are doubtful; see the notes after them.", "structure": {"cell": {"a": 4.349, "c": 8.703}, "sites": [["Ba", "2g", 0, 0, 0.2724], ["Pa", "1c", 0.5, 0.5, 0], ["Zr", "1d", 0.5, 0.5, 0.5], ["O", "2e", 0, 0.5, 0.5], ["O", "2f", 0, 0.5, 0], ["O", "2h", 0.5, 0.5, 0.2614]], "relaxed_in": "r²SCAN", "before_relaxation": {"source": "a calculated one from the Alexandria database", "space_group": "P4/mmm", "cell": {"a": 4.38, "c": 8.759}, "sites": [["Ba", "2g", 0, 0, 0.2744], ["Pa", "1c", 0.5, 0.5, 0], ["Zr", "1d", 0.5, 0.5, 0.5], ["O", "2e", 0, 0.5, 0.5], ["O", "2f", 0, 0.5, 0], ["O", "2h", 0.5, 0.5, 0.2569]]}}, "values": {"formation_energy_eV_per_atom": -3.502, "energy_above_hull_meV_per_atom": 49, "cohesive_energy_eV_per_atom": 6.82, "band_gap_eV": 0.0, "states_at_fermi_level_per_eV_per_atom": 0.43, "unenhanced_sommerfeld_coefficient_mJ_per_K2_per_mol_of_atoms": 1.0, "density_g_per_cm3": 6.99, "volume_Å3_per_atom": 16.46, "magnetic_order": "ferromagnetic", "kind_of_order_is_decided_in_this_method": false, "net_moment_μB_per_formula_unit": 0.8, "formation_energy_with_spin_orbit_eV_per_atom": -3.507, "band_gap_with_spin_orbit_eV": 0.0, "dimensions_of_bonding": 3, "is_polar": false, "nearest_neighbours_Å": {"Zr–O": 2.08, "Pa–O": 2.17, "Ba–O": 2.94}, "neighbours": {"Ba": "12 O (4 at 2.94, 4 at 3.08 and 4 at 3.22 Å) [BaO₁₂ cuboctahedron]", "Pa": "6 O (4 at 2.17 and 2 at 2.28 Å) [PaO₆ octahedron]", "Zr": "6 O (2 at 2.08 and 4 at 2.17 Å) [ZrO₆ octahedron]", "O1": "2 Zr at 2.17 Å (180° apart) and 4 Ba at 2.94 Å", "O2": "2 Pa at 2.17 Å (180° apart) and 4 Ba at 3.22 Å", "O3": "1 Zr at 2.08 Å, 1 Pa at 2.28 Å and 4 Ba at 3.08 Å"}, "shortest_distances_of_other_pairs_Å": {"Ba–Zr": 3.66, "Ba–Pa": 3.88, "Ba–Ba": 3.96}, "lowest_mixture_of_other_formulas": [{"formula": "BaPaO3", "space_group": "Pnma", "share_of_atoms": 0.5, "formation_energy_eV_per_atom": -3.506, "structure_is_by_analogy": true}, {"formula": "BaZrO3", "space_group": "Pm-3m", "share_of_atoms": 0.5, "formation_energy_eV_per_atom": -3.596, "structure_is_from": "the Materials Project"}], "energy_above_that_mixture_meV_per_atom": 49}, "notes_on_the_results": {"notes": ["Through its 12 O, Ba shares faces with 6 Ba, 4 Pa and 4 Zr, and corners with 12 Ba. Through its 6 O, Pa shares faces with 8 Ba, and corners with 4 Pa (Pa–O–Pa 180°) and 2 Zr. Through its 6 O, Zr shares faces with 8 Ba, and corners with 2 Pa and 4 Zr (Zr–O–Zr 180°).", "The formation energy is relative to bcc Ba, tetragonal Pa, ω-Zr (lower in r²SCAN than its usual form) and O₂ molecules.", "The magnetic order is undecided, since the lowest states are too close to rank with confidence.", "r²SCAN puts the filled 5f levels of protactinium too high and the empty ones too low, which can close a gap, and then makes its magnetic order unreliable. Such salts are usually insulators, so the real crystal may well have a gap."]}, "run_times": {"relaxation_and_ground_state": ["The learned potential PET-MAD, first guess at the structure, which DFT may not use (10 atoms): 14 s on 4 vCPUs (AMD EPYC).", "r²SCAN single point, 18 runs: from 10 s (10 atoms, 128 k-points, light settings) to 70 s (20 atoms, 64 k-points, spin-polarised, light settings) on 4 vCPUs (Intel Xeon), summing to 7.2 min.", "r²SCAN single point (20 atoms, 256 k-points, spin-polarised): 22 s on 16 vCPUs (Intel Xeon).", "r²SCAN relaxation (10 atoms, 216 k-points, spin-polarised, 5 steps): 14 s on 16 vCPUs (Intel Xeon).", "r²SCAN single point with band energies (10 atoms, 512 k-points, bands at 144 k-points, spin-polarised): 24 s on 16 vCPUs (Intel Xeon).", "r²SCAN single point with density of states (10 atoms, 128 k-points, 1,024-point k-mesh for the density of states, spin-polarised): 15 s on 16 vCPUs (AMD EPYC).", "r²SCAN+SOC single point with density of states (10 atoms, 128 k-points, 1,024-point k-mesh for the density of states): 46 s on 16 vCPUs (Intel Xeon).", "Together these used 62 vCPU-minutes."]}}